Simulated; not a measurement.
{"formula": "KCl", "space_group": "Fm-3m", "property": "relaxed structure and ground state", "method": {"name": "rev-vdW-DF2", "program": "VASP 6.6.1", "in_general": "The crystal is relaxed with density functional theory in VASP, a plane-wave PAW code, using rev-vdW-DF2, a nonlocal van der Waals functional, with spin. DFT starts from a learned potential's guess (PET-MAD or PET-OMat) where that lies near the starting structure, and from the starting structure too where the guess goes far. A few collinear magnetic orders are tried wherever a moment survives, and the relaxation keeps the starting symmetry unless such an order lowers it. All this is at 0 K, for perfectly ordered crystals, without zero-point energy, spin–orbit coupling or a Hubbard U. VASP gives the energies, forces and stresses, and our own optimiser moves the atoms and the cell, with the stress corrected for the finite cutoff."}, "values": {"volume_Å3_per_atom": 30.68, "density_g_per_cm3": 2.02, "formation_energy_eV_per_atom": -2.134, "band_gap_eV": 5.05, "least_direct_gap_eV": 5.05, "magnetic_order": "none"}, "structure": {"cell": {"a": 6.261}, "sites": [["K", "4a", 0, 0, 0], ["Cl", "4b", 0.5, 0.5, 0.5]], "relaxed_in": "rev-vdW-DF2", "starting_structure": "a measured one from the Crystallography Open Database", "before_relaxation": {"space_group": "Fm-3m", "cell": {"a": 6.288}, "sites": [["K", "4a", 0, 0, 0], ["Cl", "4b", 0.5, 0.5, 0.5]]}}, "measured": ["Measured at 298 K: a = 6.288 Å (Walker et al., American Mineralogist 89, 204, 2004; COD 9003112). The relaxed volume is 1.3% smaller."], "notes_on_the_results": {"notes": ["Relaxed KCl: space group Fm-3m, 2 atoms in the primitive cell, 30.68 Å³ per atom, 2.02 g/cm³", "Neighbours: K has 6 Cl at 3.13 Å [KCl₆ octahedron]. Cl has 6 K at 3.13 Å.", "Formation energy: −2.134 eV per atom, from bcc K (space group Im-3m) and Cl₂ molecules.", "Magnetism: no moments survive from a start with parallel spins.", "Band gap (rev-vdW-DF2): 5.05 eV, direct, at Γ."]}, "run_times": {"this_calculation": ["VASP, rev-vdW-DF2 single point, 2 runs (2 atoms): 8 s (4×4×4 k-mesh, spin-polarised, light settings) and 12 s (7×7×7 k-mesh) on 16 vCPUs (AMD EPYC).", "The learned potential PET-OMat, finite-difference Hessian to precondition DFT's relaxation (2 atoms): 11 s on 4 vCPUs (AMD EPYC).", "VASP, rev-vdW-DF2 relaxation (2 atoms, 4×4×4 k-mesh, 3 steps): 16 s on 16 vCPUs (AMD EPYC).", "VASP, rev-vdW-DF2 single point with band energies (2 atoms, 5×5×5 k-mesh, bands at 47 k-points): 25 s on 16 vCPUs (Intel Xeon).", "Together these used 17 vCPU-minutes."]}}